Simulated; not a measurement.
{"title": "SbH₂* → SbH* + H*, at the two atoms of one dimer (Si–SbH₂ and Si–H) on Si₀.₅Ge₀.₅(001)-2×1, strained to the lattice of Si (−2.0%)", "sort": "decomposition of an adsorbed fragment", "process": "epitaxy on Si₀.₅Ge₀.₅ from the vapour, or its doping, pretreatment or contamination", "equation": "SbH₂* → SbH* + H*", "surface": "Si₀.₅Ge₀.₅(001)-2×1, strained to the lattice of Si (−2.0%): rows of dimers, eight to a cell. It is clean but for the reacting site. The site is the two atoms of one dimer (Si and Si), of which the first bears SbH₂ and the second H. In the equation, * marks a group on the surface.", "series": [{"series": "decomposition of an adsorbed fragment, as the reaction changes (crystal: Si₀.₅Ge₀.₅; face: (001)-2×1; cover of the other sites: none; site: the two atoms of one dimer; other atom's group: H; strain: that of growth on Si)", "what_changes": "the reaction", "here": "SbH₂* → SbH* + H*, at the two atoms of one dimer (Si–SbH₂ and Si–H)"}, {"series": "decomposition of an adsorbed fragment, as the crystal changes (reaction: SbH₂* → SbH* + H*; face: (001)-2×1; cover of the other sites: none; other atom's group: H; strain: that of growth on Si; at the two atoms of one dimer (Si–SbH₂ and Si–H))", "what_changes": "the crystal", "here": "Si₀.₅Ge₀.₅"}], "method": {"slab": "The slab has 7 atomic layers, and was built, before its strain, at the weighted mean of the r²SCAN+rVV10 lattice constants of Si and Ge. Its atoms are in one fixed random arrangement, apart from the site's, and other arrangements would give other values. Its lowest two layers are held, as is the underside's ending of H. The top's reconstruction and cover were chosen, and weren't tested against others. For this record DFT relaxed all but the 64 held atoms of the slab's 148 (Ge₅₅Si₅₇SbH₃₅), in a periodic cell of 15.37 by 15.37 Å at 90° (2.36 nm²) that is 25 Å high.", "dft": "Plane-wave PAW DFT in our DFT code, with a cutoff of 510 eV (around which the plane waves fade out), the single k-point (0.25, 0.25), Gaussian smearing of 0.02 eV and a dipole correction. Structures were converged on r²SCAN+rVV10's own forces, to 0.03 eV/Å unless a doubt says otherwise, by our optimiser, in which a learned potential only chooses the next point. Each energy is then a single point with a search for lower electronic states, magnetic ones included. The values in HSE06-D3(BJ), rev-vdW-DF2 and RPBE are such single points on r²SCAN+rVV10's structures, and not those methods' own minima or saddles. RPBE has no dispersion term, so can put a state that dispersion binds, as it does a large adsorbed molecule, far too high.", "search": "Paths were searched with the potential PET-MAD (PET-MAD-S 1.6, learned from r²SCAN without spin), with D3(BJ) added. From 13 choices of reacting atoms it relaxed 104 poses with the bonds half made, tried to climb from 16 of them to saddles, and drove the bonds from 10 other starts, and found 13 paths, repeats included. The choices were of these sorts: the group's H moves to a surface Ge atom that is two bonds from its site, and its Sb atom bonds to a surface Si atom that is bonded to its site; the group's H moves to a surface Ge atom that is two bonds from its site, and its Sb atom bonds to a surface Si atom that is two bonds from its site; the group's H moves to a surface Ge atom that is two bonds from its site, and its Sb atom bonds to a surface Si atom that is three or more bonds from its site; the group's H moves to a surface Si atom that is two bonds from its site, and its Sb atom bonds to a surface Si atom that is bonded to its site; the group's H moves to a surface Si atom that is two bonds from its site, and its Sb atom bonds to a surface Ge atom that is two bonds from its site; the group's H moves to a surface Si atom that is two bonds from its site, and its Sb atom bonds to a surface Si atom that is three or more bonds from its site; the group's H moves to a surface Si atom that is three or more bonds from its site, and its Sb atom bonds to a surface Si atom that is bonded to its site; the group's H moves to a surface Si atom that is three or more bonds from its site, and its Sb atom bonds to a surface Ge atom that is two bonds from its site; and 2 more. 5 of the lowest paths were then tried in DFT. The record gives one that runs downhill from the gas if there is one, and otherwise the lowest, preferring those without side reactions. Each saddle has a negative curvature in DFT, and was followed down on both sides. A lower path, or another reaction altogether, may exist.", "zero_point_terms": "They are harmonic, from the vibrations of 12 atoms at and around the reacting bonds, with all the others held. Each is for r²SCAN+rVV10's own states, and needn't suit a method whose value is between others.", "warnings": "The optimiser's points go through the program's interface for dynamics, which can warn of a trajectory's energy whenever the search jumps to an unrelated structure. A real change of electronic state at a given structure shows against its single point, and is then listed as a doubt."}, "known_errors": ["This sort of step missed our check against measurements. Against a barrier that we estimated from the measured lifetime of SiH₃ on Si(001) and an assumed prefactor, with zero-point terms added and the lowest of our mechanisms, r²SCAN+rVV10 was 0.34 eV too low (36% of its size). On the same structures the error was 0.34 eV (37%) in HSE06-D3(BJ), 0.53 eV (56%) in rev-vdW-DF2, 0.40 eV (43%) in RPBE.", "In 94 random steps of this kind, a second search with two to four times the tries found a path more than 0.1 eV lower, or one with no barrier, in 6, where barriers averaged 1.0 eV. Six slower ones hadn't ended, and neither search can find a mechanism that wasn't among its routes.", "On our structures, mostly of non-metals, VASP's single points repeated 133 of r²SCAN+rVV10's barriers to 0.008 eV on average (1% of their mean size), and 159 reaction energies to 0.012 eV (1%). A finer k-mesh moved such values by under 0.01 eV on average (under 1%), and by 0.17 eV at most.", "Energies are electronic ones, extrapolated to no smearing, with no zero-point, thermal or entropy terms and no spin–orbit coupling. They hold for this slab and coverage, and the slab's size wasn't varied for this case."], "doubts": ["Some of these results are doubtful; see the notes after them."], "reacting_bonds": {"site_and_mechanism": "the group's H moves to a surface Si atom that is two bonds from its site, and its Sb atom bonds to a surface Ge atom that is two bonds from its site", "bonds_to_form": ["H147–Si15", "Sb146–Ge7"], "bonds_to_break": ["Sb146–H147"]}, "outcome": "One saddle was found on the path.", "values": [{"quantity": "barrier", "definition": "The energy of the saddle less that of the surface before the step.", "eV": {"r²SCAN+rVV10": 0.3, "HSE06-D3(BJ)": 0.45, "rev-vdW-DF2": 0.35, "RPBE": 0.37}, "agreement": "The slab's 3 methods with dispersion span 0.15 eV, or 50% of r²SCAN+rVV10's value.", "zero_point_term_to_add_eV": {"r²SCAN+rVV10": -0.05}}, {"quantity": "reverse barrier", "definition": "The energy of the saddle less that of the path's end.", "eV": {"r²SCAN+rVV10": 0.96, "HSE06-D3(BJ)": 0.94, "rev-vdW-DF2": 0.62, "RPBE": 0.59}, "agreement": "The slab's 3 methods with dispersion span 0.34 eV, or 35% of r²SCAN+rVV10's value.", "zero_point_term_to_add_eV": {"r²SCAN+rVV10": -0.09}}, {"quantity": "reaction energy", "definition": "The energy of the path's end less that of the surface before the step. It's negative where the step releases energy. The product is the minimum in which this path ends, relaxed again from a start with unpaired spins, and may not be the lowest.", "eV": {"r²SCAN+rVV10": -0.67, "HSE06-D3(BJ)": -0.49, "rev-vdW-DF2": -0.27, "RPBE": -0.22}, "agreement": "The slab's 3 methods with dispersion agree on the sign, and span 0.40 eV, or 60% of r²SCAN+rVV10's value. RPBE, without dispersion, has the same sign as r²SCAN+rVV10.", "zero_point_term_to_add_eV": {"r²SCAN+rVV10": 0.04}}, {"quantity": "reaction energy to the lowest product found", "definition": "The same equation's energy, to the lowest product of a separate search over sites and conformers, which was built by rule and relaxed by DFT. No path to that product was calculated. This case's series take this value. Its route or site, before it relaxed: the group's Sb atom bridges to a Si atom of the next dimer along the row, and what it loses takes that dimer's other atom. In it Si15 is bonded to Si27, Si31, Ge16 and Sb146; Ge16 is bonded to H147, Ge28, Si15 and Ge32; Sb146 is bonded to H148, Si15 and Si11; H147 is bonded to Ge16.", "eV": {"r²SCAN+rVV10": -1.11, "HSE06-D3(BJ)": -1.05, "rev-vdW-DF2": -0.95, "RPBE": -0.9}, "agreement": "The slab's 3 methods with dispersion agree on the sign, and span 0.16 eV, or 14% of r²SCAN+rVV10's value. RPBE, without dispersion, has the same sign as r²SCAN+rVV10."}], "rate_constants": {"about": "log₁₀ of rates in s⁻¹ over one saddle at one site, by harmonic transition-state theory. Each takes its method's energies, and r²SCAN+rVV10's quantum vibrations of the atoms that the zero-point terms cover, with those under 50 cm⁻¹ raised to that. The spread is that of the methods with dispersion. It isn't the whole error, since tunnelling, other paths, anharmonic motion and the other atoms' entropy are left out. None is given where a barrier is too low for the theory, or from a molecule that the method binds by under 3kT. They haven't been checked against measurements, and aren't rates of growth or etching.", "tables": [{"of": "From the surface before the step over the saddle.", "rates": [{"celsius": 400, "log10_per_second": {"r²SCAN+rVV10": 10.5, "HSE06-D3(BJ)": 9.4, "rev-vdW-DF2": 10.1, "RPBE": 10.0}, "spread_in_decades": 1.1}, {"celsius": 600, "log10_per_second": {"r²SCAN+rVV10": 11.0, "HSE06-D3(BJ)": 10.1, "rev-vdW-DF2": 10.7, "RPBE": 10.6}, "spread_in_decades": 0.9}, {"celsius": 800, "log10_per_second": {"r²SCAN+rVV10": 11.3, "HSE06-D3(BJ)": 10.5, "rev-vdW-DF2": 11.0, "RPBE": 10.9}, "spread_in_decades": 0.8}, {"celsius": 1000, "log10_per_second": {"r²SCAN+rVV10": 11.5, "HSE06-D3(BJ)": 10.9, "rev-vdW-DF2": 11.3, "RPBE": 11.2}, "spread_in_decades": 0.6}]}, {"of": "Backwards from the path's end over the saddle.", "rates": [{"celsius": 400, "log10_per_second": {"r²SCAN+rVV10": 6.7, "HSE06-D3(BJ)": 6.9, "rev-vdW-DF2": 9.3, "RPBE": 9.5}, "spread_in_decades": 2.6}, {"celsius": 600, "log10_per_second": {"r²SCAN+rVV10": 8.3, "HSE06-D3(BJ)": 8.4, "rev-vdW-DF2": 10.3, "RPBE": 10.4}, "spread_in_decades": 2.0}, {"celsius": 800, "log10_per_second": {"r²SCAN+rVV10": 9.3, "HSE06-D3(BJ)": 9.4, "rev-vdW-DF2": 10.9, "RPBE": 11.0}, "spread_in_decades": 1.6}, {"celsius": 1000, "log10_per_second": {"r²SCAN+rVV10": 10.0, "HSE06-D3(BJ)": 10.0, "rev-vdW-DF2": 11.3, "RPBE": 11.4}, "spread_in_decades": 1.3}]}]}, "notes": ["Some of this surface's bare mixed dimers have Si up, as a row's tilts were started alternating. ", "HSE06-D3(BJ)'s values are less sure, since the program warned of the surface before the step, the saddle and the path's end (dispersion reference change)."], "states": {"about": "All of these are r²SCAN+rVV10's, unless a key names another method. An atom's number is its place in the cell, and a bonded neighbour is any atom within about 1.3 times the sum of the covalent radii, which at a saddle can be a mere contact. Energies count from the surface before the step, with any arriving gas far away. An imaginary wavenumber is from DFT's curvature along a direction that the optimiser's model gave, so its size is a lower limit. Stiff vibrations are the harmonic ones above 1300 cm⁻¹, of the atoms around the reacting bonds alone. Bader's charges are left out where their basins were doubtful, and on a slab with covalent bonds between like atoms, where their signs can mislead. Löwdin's are on another scale, and are too positive by the electrons that their orbitals miss, as their mean shows. Atoms' moments are Hirshfeld's. A slab's gap and edges are those of the whole thin slab at its k-points, surface states and underside included, so they aren't the material's own. Those points omit Γ, so they can overstate even the slab's gap, and serve only to compare states. The dipole is the whole cell's, and is positive where its positive end is on top.", "in_order": [{"state": "the surface before the step", "is": "a minimum", "energy_eV": 0.0, "lengths_Å": {"H147–Si15": 3.21, "Sb146–Ge7": 4.39, "Sb146–H147": 1.72}, "stiff_vibrations_per_cm": [1890, 1908], "bonded_neighbours_Å": {"Ge7": "Si8 2.42, Ge19 2.51, Ge23 2.52", "Si15": "Si31 2.37, Si27 2.39, Ge16 2.38", "Sb146": "H147 1.72, H148 1.72, Si11 2.60", "H147": "Sb146 1.72"}, "loewdin_charges_e": {"Ge7": -0.13, "Si15": -0.12, "Sb146": 0.26, "H147": -0.05, "mean of all atoms": 0.03}, "gap_eV": {"r²SCAN+rVV10": 0.8, "HSE06-D3(BJ)": 1.19}, "band_edges_from_the_vacuum_eV": {"r²SCAN+rVV10": {"highest_filled": -5.16, "lowest_empty": -4.36}, "HSE06-D3(BJ)": {"highest_filled": -5.31, "lowest_empty": -4.13}}, "dipole_e_Å": -0.1}, {"state": "the path's start", "is": "a minimum", "energy_eV": 0.0, "lengths_Å": {"H147–Si15": 3.17, "Sb146–Ge7": 4.41, "Sb146–H147": 1.72}}, {"state": "the saddle", "is": "a saddle", "energy_eV": 0.3, "lengths_Å": {"H147–Si15": 1.62, "Sb146–Ge7": 5.16, "Sb146–H147": 2.36}, "angles_deg": {"Sb146–H147–Si15": 140, "H147–Sb146–Ge7": 132}, "imaginary_wavenumber_per_cm": 264, "stiff_vibrations_per_cm": [1375, 1870], "bonded_neighbours_Å": {"Ge7": "Si8 2.42, Ge23 2.52, Ge19 2.52", "Si15": "H147 1.62, Si27 2.34, Si31 2.35, Ge16 2.38", "Sb146": "H148 1.72, Si11 2.56", "H147": "Si15 1.62"}, "loewdin_charges_e": {"Ge7": -0.12, "Si15": 0.13, "Sb146": 0.16, "H147": -0.05, "mean of all atoms": 0.03}, "moments_muB": {"cell": 0.0, "Sb146": -0.53, "Ge16": 0.4}, "gap_eV": {"r²SCAN+rVV10": 0.29, "HSE06-D3(BJ)": 0.52}, "dipole_e_Å": -0.09}, {"state": "the path's end", "is": "a minimum", "energy_eV": -0.67, "lengths_Å": {"H147–Si15": 1.49, "Sb146–Ge7": 2.76, "Sb146–H147": 5.72}, "stiff_vibrations_per_cm": [1873, 2165], "bonded_neighbours_Å": {"Ge7": "Ge23 2.42, Ge19 2.49, Si8 2.43, Sb146 2.76", "Si15": "H147 1.49, Si31 2.35, Si27 2.35, Ge16 2.45", "Sb146": "H148 1.72, Si11 2.69, Ge7 2.76", "H147": "Si15 1.49"}, "loewdin_charges_e": {"Ge7": -0.03, "Si15": 0.18, "Sb146": 0.25, "H147": -0.04, "mean of all atoms": 0.03}, "moments_muB": {"cell": 0.0, "Si8": 0.59, "Ge16": -0.55}, "gap_eV": {"r²SCAN+rVV10": 0.73, "HSE06-D3(BJ)": 1.1}, "dipole_e_Å": -0.01}]}, "structures": {"about": "Positions in Å of the reacting groups and the atoms that hold them, with the vacuum along +z. The slab is periodic in its plane, so two bonded atoms may be printed a cell apart. The minima and saddles are r²SCAN+rVV10's.", "the path's start": "Ge7 8.27 3.83 15.78; Si8 10.52 3.82 14.87; Si11 8.35 7.75 15.29; Si15 8.22 11.52 15.56; Ge16 10.50 11.59 14.86; Ge19 7.77 2.00 14.13; Ge23 7.82 5.71 14.16; Si27 7.85 9.69 14.06; Si31 7.83 13.32 14.06; Sb146 7.28 7.70 17.66; H147 7.34 9.41 17.75; H148 5.73 7.77 16.91", "the saddle": "Ge7 8.27 3.82 15.80; Si8 10.51 3.83 14.88; Si11 8.36 7.79 15.36; Si15 8.32 11.41 15.32; Ge16 10.65 11.58 14.93; Ge19 7.78 2.00 14.13; Ge23 7.80 5.72 14.23; Si27 7.86 9.59 13.93; Si31 7.79 13.35 14.11; Sb146 7.49 8.58 17.63; H147 7.92 10.72 16.73; H148 5.94 8.80 16.89", "the path's end": "Ge7 8.48 4.07 15.40; Si8 10.89 3.85 15.29; Si11 8.43 7.56 15.30; Si15 8.43 11.53 15.31; Ge16 10.88 11.55 15.30; Ge19 7.72 1.99 14.25; Ge23 7.90 5.80 13.80; Si27 7.81 9.57 14.16; Si31 7.83 13.40 14.03; Sb146 7.65 5.91 17.28; H147 7.87 11.60 16.69; H148 6.07 5.87 16.59"}, "notes_on_the_results": {"doubts": ["A further relaxation, which began with an unpaired electron on each lone dangling bond, lowered the path's end by 0.13 eV in r²SCAN+rVV10, and the values use that form. The way to it wasn't calculated, and any other state with two such bonds may be too high by about as much.", "The program warned of the lowest product in HSE06-D3(BJ) (dispersion reference change).", "The single point of the saddle, whose energy is the one used, lies 0.09 eV below the run that made its structure, so the two are probably in different electronic states."]}, "run_times": ["relaxations with the learned potential PET-MAD and D3(BJ) (148 atoms): 65 s on 8 vCPUs (Intel Xeon).", "r²SCAN+rVV10 relaxation in our DFT code, with the learned potential PET-MAD choosing the steps, 19 runs (148 to 150 atoms): 60 to 581 s each on 16 vCPUs (AMD EPYC, Intel Xeon).", "r²SCAN+rVV10 single point in our DFT code, with a search for lower electronic states, 20 runs (148 atoms): 221 to 1,141 s each on 16 vCPUs (AMD EPYC, AMD EPYC 9755, Intel Xeon).", "search for the step's paths with the learned potential PET-MAD and D3(BJ) (148 atoms): 2,603 s on 16 vCPUs (AMD EPYC).", "r²SCAN+rVV10 search for saddles and their ends in our DFT code, with the learned potential PET-MAD choosing the steps, 2 runs (148 atoms): 8,731 to 37,330 s each on 16 vCPUs (AMD EPYC, Intel Xeon).", "rev-vdW-DF2 single point in our DFT code, with a search for lower electronic states, 2 runs (148 atoms): 88 to 225 s each on 16 vCPUs (AMD EPYC, Intel Xeon).", "RPBE single point in our DFT code, with a search for lower electronic states, 2 runs (148 atoms): 91 to 124 s each on 16 vCPUs (AMD EPYC, Intel Xeon).", "HSE06-D3(BJ) single point in our DFT code, with a search for lower electronic states, 2 runs (148 atoms): 36 to 39 s each on one H100.", "rev-vdW-DF2 single points on 2 structures in our DFT code, with a search for lower electronic states (148 atoms): 510 s on 16 vCPUs (AMD EPYC).", "RPBE single points on 2 structures in our DFT code, with a search for lower electronic states (148 atoms): 360 s on 16 vCPUs (AMD EPYC).", "HSE06-D3(BJ) single points on 2 structures in our DFT code, with a search for lower electronic states (148 atoms): 78 s on one H100.", "r²SCAN+rVV10 force constants by finite differences in our DFT code, 3 runs (148 atoms): 2,109 to 7,706 s each on 16 vCPUs (AMD EPYC 9755, Intel Xeon).", "search for the lowest product with the learned potential PET-MAD and D3(BJ) (148 atoms): 413 s on 16 vCPUs (AMD EPYC)."]}